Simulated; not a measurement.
{"formula": "Tl3VSe4", "space_group": "I-43m", "property": "Seebeck coefficient against doping and temperature", "of": {"carriers": "holes"}, "method": {"name": "Boltzmann equation at a constant relaxation time, on r²SCAN's bands with spin–orbit coupling and without rVV10", "program": "The DFT code and BoltzTraP2 26.3.1", "known_error": "In our only tests with gaps over 1 eV in r²SCAN, on three oxides and TiCoSb, whose gaps reach 2.2 eV, it fell short of all 14 measured coefficients, typically by a third."}, "notes": ["BoltzTraP2 interpolated the bands from 148 k-points that symmetry leaves distinct, and misses further points near the edges by about 1 meV.", "Each mass is that of one parabolic band with as many holes and the same conductivity or Seebeck coefficient.", "While one sign of carrier conducts, the coefficient depends on how the relaxation time changes with energy, and not on its length. The second set of values has scattering in proportion to the density of states, which in doped crystals missed measurements by more, nearly always falling short, and sometimes had the wrong sign.", "Doping only moves the Fermi level in the static crystal's bands, which is crude at 10²¹ per cm³. Phonon drag and polarons are left out, and whether the crystal can be so doped or so heated isn't calculated.", "The remaining notes are on the crystal's structure and ground state.", "The gap in r²SCAN+rVV10 is typically 20 to 30% too narrow, by our tests."], "caution": "Some of these results are doubtful; see the notes after them.", "values": {"net_doping_per_cm3": [1e+18, 1e+19, 1e+20, 1e+21], "seebeck_coefficient_microvolt_per_K": {"300 K": [717, 519, 322, 133], "600 K": [780, 581, 383, 186], "900 K": [814, 617, 418, 221]}, "seebeck_coefficient_with_scattering_by_density_of_states_microvolt_per_K": {"300 K": [671, 474, 280, 117], "600 K": [756, 558, 360, 168], "900 K": [792, 595, 396, 200]}, "conductivity_over_relaxation_time_1e18_per_ohm_m_s": {"300 K": [0.022, 0.22, 2.2, 20], "600 K": [0.018, 0.18, 1.8, 17], "900 K": [0.015, 0.15, 1.5, 14]}, "undoped_seebeck_coefficient_microvolt_per_K": {"900 K": 308}, "undoped_seebeck_coefficient_with_scattering_by_density_of_states_microvolt_per_K": {"900 K": 349}, "undoped_conductivity_over_relaxation_time_1e18_per_ohm_m_s": {"900 K": 0.00066}, "undoped_carriers_of_each_sign_per_cm3": {"900 K": 2.8e+16}, "fermi_level_below_the_valence_band_top_eV": {"300 K": [-0.15, -0.09, -0.03, 0.05], "600 K": [-0.36, -0.24, -0.12, 0.01], "900 K": [-0.58, -0.41, -0.23, -0.03]}, "conductivity_mass_in_electron_masses": {"300 K": [1.3, 1.3, 1.3, 1.4], "600 K": [1.6, 1.6, 1.6, 1.7], "900 K": [1.9, 1.9, 1.9, 2.0]}, "seebeck_mass_in_electron_masses": {"300 K": [5.6, 5.6, 5.6, 5.2], "600 K": [4.6, 4.6, 4.6, 4.3], "900 K": [4.0, 4.0, 4.0, 3.8]}, "highest_power_factor_over_relaxation_time_1e10_W_per_m_K2_s": {"300 K": 37, "600 K": 58, "900 K": 70}, "doping_at_that_power_factor_per_cm3": {"300 K": 6e+20, "600 K": 1e+21, "900 K": 1e+21}, "seebeck_coefficient_at_that_power_factor_microvolt_per_K": {"300 K": 169, "600 K": 186, "900 K": 221}, "gap_of_these_bands_eV": 1.74}, "structure": {"cell": {"a": 7.729}, "sites": [["Tl", "6b", 0, 0.5, 0.5], ["V", "2a", 0, 0, 0], ["Se", "8c", 0.1703, 0.1703, 0.1703]], "relaxed_in": "r²SCAN+rVV10", "starting_structure": "a calculated one from the Materials Project"}, "ground_state": {"method": "r²SCAN+rVV10", "program": "dft", "energy_above_hull_meV_per_atom": 0, "magnetic_order": "none"}, "notes_on_the_results": {"notes": ["The bands have a gap of 1.74 eV, against a gap of 1.77 eV without spin–orbit coupling.", "Within 0.3 eV of their top, the valence bands have maxima at H (one valley, shared by 2 bands), at N (6 valleys), at H (one valley, 0.18 eV lower) and at H (one valley, shared by 2 bands, 0.27 eV lower). Valleys with a barrier of under 15 meV between them count as one.", "The undoped values hang on the gap, and the coefficient above all on the assumption that electrons and holes have the same relaxation time. At 900 K they hold only for a perfect crystal, since a real one's defects can outnumber so few carriers. At 900 K the coefficient can be tens of μV/K off, since the sums count no state over 18 kT from the Fermi level. At 300 and 600 K the gap is too wide for the sums to give them.", "The highest power factor is sought among the dopings of 10¹⁷ to 10²¹ per cm³ that give the coefficient the carriers' own sign, and leave the Fermi level within 0.5 eV of the gap. At 600 and 900 K it is still rising at one of those limits."]}, "run_times": {"this_property": ["r²SCAN single point, 2 runs (8 atoms): 6 s (4×4×4 k-mesh) and 10 s (6×6×6 k-mesh) on 4 vCPUs (AMD EPYC).", "r²SCAN single point with band energies, 2 runs (8 atoms, 4×4×4 k-mesh): 10 s (bands at 19 k-points) and 11 s (bands at 7 k-points) on 4 vCPUs (AMD EPYC).", "r²SCAN+SOC single point with band energies, 3 runs (8 atoms, 4×4×4 k-mesh): from 9 s (bands at 16 k-points) to 33 s (bands at 80 k-points) on 16 vCPUs (Intel Xeon), summing to 70 s.", "BoltzTraP2, band interpolation and Boltzmann transport (8 atoms, 24 bands, 148 irreducible k-points): 9 s on 4 vCPUs (Intel Xeon).", "BoltzTraP2, band interpolation and search for valleys (8 atoms, 24 bands, 148 irreducible k-points): 3 s on 4 vCPUs (Intel Xeon).", "Together these used 22 vCPU-minutes."]}}